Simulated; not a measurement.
{"formula": "SrSc2O4", "space_group": "Pnma", "property": "band gap under pressure", "method": {"name": "r²SCAN, from cells of slightly less and more volume with the shape and atoms relaxed, at 0 K", "program": "our DFT code", "known_error": "In our tests of r²SCAN on nine mostly stiff crystals without moments, the gap's dE/d ln V was on average 1.0 eV from the measured one and its dE/dP 7 meV per GPa, though a soft crystal's error per GPa can be many times that."}, "notes": ["The remaining notes are on the crystal's structure and ground state.", "The gap in r²SCAN is typically 20 to 30% too narrow, by our tests."], "caution": "Some of these results are doubtful; see the notes after them.", "values": {"gap_slope_with_pressure_meV_per_GPa": 2.6, "gap_slope_with_log_volume_eV": -0.4, "least_direct_gap_slope_with_log_volume_eV": -0.4, "hydrostatic_bulk_modulus_GPa": 155}, "structure": {"cell": {"a": 9.696, "b": 3.186, "c": 11.295}, "sites": [["Sr", "4c", 0.2447, 0.25, 0.1537], ["Sc", "4c", 0.0697, 0.25, 0.39], ["Sc", "4c", 0.0787, 0.25, 0.8939], ["O", "4c", 0.0745, 0.25, 0.5737], ["O", "4c", 0.2925, 0.25, 0.8403], ["O", "4c", 0.3835, 0.25, 0.5205], ["O", "4c", 0.4782, 0.25, 0.2834]], "relaxed_in": "r²SCAN", "starting_structure": "a calculated one from the Alexandria database"}, "ground_state": {"method": "r²SCAN", "program": "our DFT code", "energy_above_hull_meV_per_atom": 0, "band_gap_eV": 4.01, "magnetic_order": "none"}, "notes_on_the_results": {"notes": ["With 2% less and more volume (steps of 0.02 in ln V), and the shape and atoms relaxed, the pressure changes by +3.22 and −2.96 GPa, which is a bulk modulus of 155 GPa. Each 1% of volume changes a by 0.41%, b by 0.29% and c by 0.30%.", "The r²SCAN gap changes by +8 meV when squeezed and by −8 meV when stretched, so dE/d ln V is −0.40 eV and dE/dP is 2.6 meV per GPa.", "The gap stays direct, so the least direct gap has nearly the same slope.", "A slope of under 1 eV in the volume is within the method's error, so even its sign is unsure.", "The remaining notes are on the crystal's structure and ground state.", "Only estimates put some other structures of this formula higher, so one may still be lower. They rest partly on a stored DFT result in ABINIT's r²SCAN, shifted by a fit to the scale of our DFT code's r²SCAN, and partly on a structure that a learned potential relaxed, and DFT didn't."]}, "run_times": {"this_property": ["Our DFT code, r²SCAN relaxation in a fixed cell, 6 runs (28 atoms, 108 k-points): from 18 s (2 steps) to 31 s (5 steps) on 16 vCPUs (AMD EPYC), summing to 2.4 min.", "Our DFT code, r²SCAN single point with band energies, 3 runs (28 atoms, 24 k-points, bands at 76 k-points): 14 to 22 s each on 16 vCPUs (AMD EPYC), summing to 54 s.", "Together these used 52 vCPU-minutes."]}}